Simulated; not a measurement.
{"formula": "AsP2O7", "space_group": "P1", "property": "large polarons", "method": {"name": "r²SCAN, by Fröhlich's model and Feynman's solution of it, from the band masses, the Born charges and the vibrations at Γ", "program": "dft", "known_error": "In our tests on six simple semiconductors and halides, the electrons' coupling lay within 20% of the value that follows from measurements in five (listed by Devreese, arXiv:cond-mat/0004497) and was half of it in CuCl (whose measured phonon we took from memory), and holes, edges of d or f bands and compounds of Pb, Bi or Po weren't tested."}, "notes": ["Spin–orbit coupling is left out. Where an edge is made of the levels of As, other than s levels, it can change that carrier's mass severalfold, and the other values change with the mass.", "Masses are in electron masses, at the polar phonons' energy from each band edge, and α is the Fröhlich coupling. The model leaves out short-range forces, which can trap a carrier whatever its α.", "Here k is in the reciprocal vectors of the cell that is given.", "The remaining notes are on the crystal's structure and ground state.", "The gap in r²SCAN is typically 20 to 30% too narrow, by our tests."], "caution": "Some of these results are doubtful; see the notes after them.", "structure": {"cell": {"a": 4.667, "b": 6.899, "c": 8.145, "alpha": 88.26, "beta": 89.16, "gamma": 72.87}, "sites": [["As", "1a", 0, 0, 0], ["As", "1a", 0.4807, 0.5653, 0.5154], ["P", "1a", 0.0272, 0.3782, 0.7637], ["P", "1a", 0.4215, 0.1995, 0.1957], ["P", "1a", 0.6228, 0.7565, 0.8367], ["P", "1a", 0.8432, 0.8276, 0.3274], ["O", "1a", 0.07, 0.1634, 0.8404], ["O", "1a", 0.0776, 0.8184, 0.4505], ["O", "1a", 0.1449, 0.1231, 0.1585], ["O", "1a", 0.3116, 0.4317, 0.7615], ["O", "1a", 0.331, 0.4066, 0.2543], ["O", "1a", 0.3778, 0.8229, 0.9667], ["O", "1a", 0.5118, 0.7703, 0.6611], ["O", "1a", 0.6045, 0.0475, 0.3353], ["O", "1a", 0.6259, 0.1647, 0.039], ["O", "1a", 0.6716, 0.6709, 0.3477], ["O", "1a", 0.7931, 0.5304, 0.8862], ["O", "1a", 0.8488, 0.8806, 0.8382], ["O", "1a", 0.8751, 0.3953, 0.5975], ["O", "1a", 0.9499, 0.8081, 0.1441]], "relaxed_in": "r²SCAN", "starting_structure": "a guess, made by putting other elements into another crystal's structure, and relaxing or resizing it with learned potentials"}, "values": {"electron_frohlich_coupling": null, "electron_polaron_binding_meV": null, "electron_polaron_mass_m_e": null, "hole_frohlich_coupling": 7.49, "hole_polaron_binding_meV": null, "hole_polaron_mass_m_e": null, "mean_longitudinal_polar_phonon_meV": 68}, "ground_state": {"method": "r²SCAN", "program": "dft", "energy_above_hull_meV_per_atom": 3, "magnetic_order": "none"}, "notes_on_the_results": {"notes": ["ε∞ is 2.99 and ε₀ is 9.04, and 1/ε∞ − 1/ε₀, as a mean over directions, is 0.220. The longitudinal polar modes that screen most lie between 28 and 154 meV. One mean stands for them only roughly.", "Electrons, at the zone-boundary point k = (0, 0, 0.5): the conductivity mass is 2.1, and α uses ⟨√m⟩² = 2.3. Summed over the polar modes, α is 5.06, and with a mean phonon of 68 meV the length √(ħ/2mω) is 5.0 Å. The polaron is bound by 369 meV, and its mass is 9.7. By direction and band, the masses run from about 1.5 to 5.6 or more, so one mass stands for them only roughly. So heavy a carrier, with so short a length, may really be a small polaron, which this model doesn't describe. None of these numbers for the electrons counts as a value, since in r²SCAN another valley at a point near k = (0.46, 0.46, 0.35), or a flat stretch of the band, lies within 0.05 eV of their edge, and the model leaves that out.", "Holes, at a point near k = (0.06, 0.27, −0.49): the conductivity mass is 4.3, and α uses ⟨√m⟩² = 5.3. Summed over the polar modes, α is 7.49, and with a mean phonon of 69 meV the length √(ħ/2mω) is 3.2 Å. The polaron is bound by 610 meV, and its mass is 370. With the band's anisotropy, the coupling is taken to add to the polaron's mass as α = 9.52 would in a round band. By direction and band, the masses run from about 2.5 to 25 or more, so one mass stands for them only roughly. The polaron's binding and mass count as no value, since so strongly coupled a carrier may well trap itself and hop, which a large polaron's model doesn't describe."]}, "run_times": {"this_property": ["r²SCAN DFPT Γ-point phonons, permittivity and Born charges with their ground state (20 atoms, 48 k-points, further k-points of its own for the field's response): 76 s on 16 vCPUs (AMD EPYC).", "r²SCAN single point with band energies, 4 runs (20 atoms, 48 k-points): from 10 s (bands at 30 k-points) to 46 s (bands at 392 k-points) on 16 vCPUs (AMD EPYC), summing to 93 s.", "Together these used 45 vCPU-minutes."]}}